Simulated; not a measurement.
{"formula": "CaPt4Ge2", "space_group": "P4_2/mnm", "property": "orbital make-up of the electronic states", "method": {"name": "r²SCAN, with Löwdin's projections of the states", "program": "our DFT code", "known_error": "In our tests on 61 crystals, our DFT code and VASP agreed within 0.05 eV on a centre and 1 point on a share nine times in ten, but another choice of orbitals often changes a share by 10 to 60% of itself, and typically moves a centre by 0.1 eV, or by 0.3 for an early metal's d and 0.7 for a metal's p."}, "notes": ["Our DFT code projects the states on free atoms' orbitals, made orthogonal by Löwdin's method, and our own script averages over energy, so counts and shares are approximate.", "A shell's centre is the mean energy of the middle 80% of its filled states, over all its element's atoms, and its marks are the means around their 10% and 90% points. Its count includes its share of the bonds, so a formally empty shell has one too.", "Energies are from the Fermi level, and states are counted down to −12 eV, or −17 for Ge 4s and Ge 4p. A shell may have gaps between its marks, so its centre is a mean and needn't be a level. Weight in a distant band can pull a mark far out, and the centre too.", "Densities of states are of both spins, and are converged to about 5%, except beside narrow peaks and in dips. Those at the Fermi level are averaged over about 0.1 eV, so beside a steep edge they take in its tail.", "The rest of the states lies in shells that aren't named, such as most elements' outer s, or in no orbital, as between the atoms. Most metals' empty p shells aren't projected on, so their neighbours' counts and shares take in part of that weight.", "The empty d shell of Ca is projected on for the shares, and not for the counts.", "The d shell of Ca is wide enough to take in part of the neighbours' states, so its weight at the Fermi level can be too high.", "These states are calculated without spin–orbit coupling, which would split Pt 5d."], "values": {"filled_shells": {"Pt 5d": {"electrons_per_atom": 9.1, "centre_eV": -3.72, "lower_mark_eV": -6.1, "upper_mark_eV": -1.5}, "Ge 4s": {"electrons_per_atom": 1.5, "centre_eV": -9.83, "lower_mark_eV": -11.3, "upper_mark_eV": -2.8}, "Ge 4p": {"electrons_per_atom": 3.0, "centre_eV": -4.65, "lower_mark_eV": -7.1, "upper_mark_eV": -1.1}}, "states_at_the_fermi_level_per_eV_per_atom": 0.43, "mean_states_per_eV_per_atom_in_ranges_from_the_fermi_level": {"−1.5 to 0 eV": 0.42, "−0.3 to 0 eV": 0.32, "0 to 0.3 eV": 0.52, "0 to 1.5 eV": 0.42}, "shares_at_the_fermi_level_percent": {"Pt 5d": 48, "Ge 4p": 29, "Ca 3d": 9, "Ge 4s": 4, "the rest": 11}, "states_at_the_fermi_level_per_eV_per_atom_of_its_element": {"Ca 3d": 0.26, "Pt 5d": 0.35, "Ge 4s": 0.059, "Ge 4p": 0.43}}, "structure": {"cell": {"a": 7.854, "c": 3.916}, "sites": [["Ca", "2a", 0, 0, 0], ["Pt", "8i", 0.1737, 0.5761, 0], ["Ge", "4f", 0.2733, 0.2733, 0]], "relaxed_in": "r²SCAN", "starting_structure": "a calculated one from the Alexandria database"}, "ground_state": {"method": "r²SCAN", "program": "our DFT code", "energy_above_hull_meV_per_atom": 12, "magnetic_order": "none"}, "notes_on_the_results": {"notes": ["Within 1.5 eV of the Fermi level the density of states, per eV and atom and averaged over about 0.1 eV, is highest (1.14) at the lower end of that range. Within 1.5 eV of the Fermi level it is lowest (0.30) at +1.15 eV."]}, "run_times": {"this_property": ["Our DFT code, r²SCAN single point with density of states, 2 runs (14 atoms, 225 k-points, 1,377-point k-mesh for the density of states): 29 to 31 s each on 16 vCPUs (AMD EPYC).", "Of these, the runs added for the analysis of the shells (methods run: r²SCAN) used 8.3 vCPU-minutes.", "Of these, the runs added for the analysis of the Fermi level (methods run: r²SCAN) used 7.7 vCPU-minutes.", "A calculation may also rest on runs that weren't added for it."]}}